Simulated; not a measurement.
{"formula": "AlVO4", "space_group": "I-4", "property": "point defect", "of": {"defect": "interstitial V"}, "method": {"name": "r²SCAN supercell at one k-point, searched from several starting structures in PBEsol, corrected for its size, and set against HSE06's band edges", "program": "VASP 6.6.1, with our DFT code for the band edges and the permittivity, and pydefect 0.10.1 for the correction"}, "notes": ["Charges from +3 to +1 were calculated, in a supercell of 48 atoms whose images lie 11.1 Å apart. There, at one mean-value k-point, away from Γ, VASP relaxed four defect structures with PBEsol, and then, with r²SCAN, the best at each charge that the defect held. A relaxation stops, often at its first step in the second functional, once it is predicted to gain under 4 meV more in the first or 8 meV in the second, and that gain is counted. One that runs out of steps may have up to 50 meV left. The size correction (after Kumagai and Oba) uses a static permittivity of 4.4 to 4.5 by axis.", "Only its likeliest places were calculated, so a lower one may have been missed.", "The remaining notes are on the crystal's structure and ground state.", "In our tests on thirteen oxides of pentavalent V, the gap in r²SCAN was from 13% narrower than the measured one to 30% wider, and more often wider."], "caution": "Some of these results are doubtful; see the notes after them.", "values": {"stable_charges": null, "transition_levels": null, "formation_energy_with_fermi_level_at_valence_band_top_eV": null, "formation_energy_with_fermi_level_in_mid_gap_eV": null}, "structure": {"cell": {"a": 5.547, "c": 7.937}, "sites": [["Al", "2a", 0, 0, 0], ["V", "2c", 0, 0.5, 0.25], ["O", "8g", 0.0438, 0.2536, 0.1267]], "relaxed_in": "r²SCAN", "starting_structure": "a calculated one from the Open Quantum Materials Database"}, "ground_state": {"method": "r²SCAN", "program": "our DFT code", "energy_above_hull_meV_per_atom": 40, "magnetic_order": "none"}, "notes_on_the_results": {"notes": ["The band edges are HSE06's, by our DFT code, 5.0 eV apart. Aligned by the mean electrostatic potential, HSE06's valence-band top lies 0.74 eV below r²SCAN's, and its conduction-band bottom 0.50 eV above r²SCAN's, whose gap is 3.78 eV with the supercell's settings. Unless it is said below, a deep level stays put while those edges move, so its depth changes by that edge's shift.", "The defect's levels aren't settled, since at a charge of +3 and +1 the whole cell rearranged. Started from the same rearrangement, the perfect supercell gains nothing that matters in PBEsol, so the rearrangement is the defect's own, and reaches too far for this cell.", "These further numbers aren't settled. States at a charge of +3 and +1 aren't counted, since the whole cell rearranged. If they are counted, then by r²SCAN's own states, at +3 and +1, (+3/+1) lies 1.41 eV above the valence-band top. The formation energy in mid-gap is then 6.11 eV, under the conditions of growth that favour the defect most.", "The remaining notes are on the crystal's structure and ground state.", "The crystal's relaxation moved far from the starting structure.", "The crystal lies 40 meV per atom above another structure of this formula, one from the Materials Project in space group P-1."], "on_the_method": {"known_error": "This sort of defect wasn't checked systematically, but donors' levels deeper than 0.1 eV were 0.4 eV from measured ones on average, and anion vacancies' 0.6 eV; formation energies were 0.5 eV off for Schottky and Frenkel pairs, nearly all in halides, and a like calculation of neutral oxygen vacancies was 0.8 eV off."}}, "run_times": {"this_property": ["Our DFT code, r²SCAN single point (6 atoms, 4×4×4 k-mesh): 5 s on 4 vCPUs (AMD EPYC).", "Our DFT code, HSE06 single point with band energies (6 atoms, 4×4×4 k-mesh, bands at 1 k-point): 13 s on 16 vCPUs (AMD EPYC).", "Our DFT code, r²SCAN single point with band energies (6 atoms, 6×6×6 k-mesh, bands at 4 k-points): 6 s on 4 vCPUs (AMD EPYC).", "Our DFT code, r²SCAN DFPT Γ-point phonons, permittivity and Born charges with their ground state (6 atoms, 4×4×4 k-mesh, further k-points of its own for the field's response): 20 s on 4 vCPUs (AMD EPYC).", "pydefect, finite-size charge corrections, 6 runs: 2 to 3 s each on 4 vCPUs (AMD EPYC), summing to 14 s.", "Its runs, timed or not, include those on the perfect crystal, and any on an element, but not those behind its hull of competing phases."]}}